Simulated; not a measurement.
{"formula": "Na2FeGeF6", "space_group": "P1", "property": "orbital make-up of the electronic states", "method": {"name": "r²SCAN+U (U = 2.5 eV on Fe), with Löwdin's projections of the states", "program": "our DFT code", "known_error": "In our tests on eleven compounds of Cr to Ni, VASP's U, which acts on other orbitals than our DFT code's, gave the d states 1 to 9 points more of the valence edge, in one made the lowest empty state another band's, and moved the d states' centre up by up to 0.4 eV and the anion's p down by up to 0.6 in the five where those were compared, while another choice of orbitals often changes a share by 10 to 60% of itself."}, "notes": ["Our DFT code projects the states on free atoms' orbitals, made orthogonal by Löwdin's method, and our own script averages over energy, so counts and shares are approximate.", "A shell's centre is the mean energy of the middle 80% of its filled states, over all its element's atoms, and its marks are the means around their 10% and 90% points. Its count includes its share of the bonds, so a formally empty shell has one too.", "What a shell has below the lowest energy that is counted, as in the 2s bands of N, O and F, is left out, so its count can be short.", "Energies are from the valence-band top, and states are counted down to −12 eV, or −17 for Ge 4s. A shell may have gaps between its marks, so its centre is a mean and needn't be a level. Weight in a distant band can pull a mark far out, and the centre too.", "The U lowers the filled states of the shell that it acts on and raises the empty ones, so these figures depend on its size.", "The shares of the highest filled and the lowest empty state are means over any states that are degenerate with them. Those within 0.3 eV can differ, since a flatter band nearby can outweigh that state.", "The rest of the states lies in shells that aren't named, such as most elements' outer s, or in no orbital, as between the atoms. Most metals' empty p shells aren't projected on, so their neighbours' counts and shares take in part of that weight.", "The remaining notes are on the crystal's structure and ground state.", "In our tests on five chlorides and bromides, the gap in r²SCAN with a U was up to 1.5 eV too narrow. We have tested no fluoride, whose gap may be several eV too narrow.", "r²SCAN+U can choose the wrong magnetic order, or give one to a crystal that really has none.", "With a U, an order of the d orbitals can distort a crystal far more than it really does."], "caution": "The crystal's structure or ground state is in some doubt; see the notes after the results.", "structure": {"cell": {"a": 5.631, "b": 5.669, "c": 5.778, "alpha": 62.25, "beta": 61.38, "gamma": 60.63}, "sites": [["Na", "1a", 0, 0, 0], ["Na", "1a", 0.487, 0.5, 0.5069], ["Fe", "1a", 0.7041, 0.7114, 0.8671], ["Ge", "1a", 0.2052, 0.2119, 0.3556], ["F", "1a", 0.0664, 0.8553, 0.6396], ["F", "1a", 0.3336, 0.6058, 0.1452], ["F", "1a", 0.4299, 0.0784, 0.6726], ["F", "1a", 0.6112, 0.8914, 0.1451], ["F", "1a", 0.8287, 0.4404, 0.6625], ["F", "1a", 0.9169, 0.3359, 0.1578]], "relaxed_in": "r²SCAN+U (U = 2.5 eV on Fe)", "starting_structure": "a calculated one from the Alexandria database"}, "values": {"filled_shells": {"Fe 3d": {"electrons_per_atom": 6.1, "centre_eV": -3.29, "lower_mark_eV": -6.3, "upper_mark_eV": -0.2}, "Ge 4s": {"electrons_per_atom": 1.8, "centre_eV": -5.5, "lower_mark_eV": -8.9, "upper_mark_eV": -1.1}, "Ge 4p": {"electrons_per_atom": 0.8, "centre_eV": -5.89, "lower_mark_eV": -6.7, "upper_mark_eV": -3.9}, "F 2p": {"electrons_per_atom": 5.7, "centre_eV": -4.94, "lower_mark_eV": -6.5, "upper_mark_eV": -3.5}}, "shares_within_0.3_eV_of_the_valence_band_top_percent": {"Fe 3d": 92, "F 2p": 7, "Ge 4s": 1, "the rest": 1}, "shares_within_0.3_eV_of_the_conduction_band_bottom_percent": {"Fe 3d": 45, "Ge 4p": 33, "F 2p": 5, "the rest": 16}, "shares_of_the_highest_filled_state_percent": {"Fe 3d": 90, "F 2p": 8, "Ge 4s": 1, "the rest": 1}, "shares_of_the_lowest_empty_state_percent": {"Ge 4p": 56, "F 2p": 9, "Fe 3d": 3, "the rest": 32}}, "ground_state": {"method": "r²SCAN+U", "program": "our DFT code", "energy_above_hull_meV_per_atom": 150, "magnetic_order": "antiferromagnetic"}, "notes_on_the_results": {"notes": ["The remaining notes are on the crystal's structure and ground state.", "The crystal's relaxation began in space group R3 with 10 atoms in the primitive cell, and didn't keep that symmetry.", "The electrons with a U may settle in several states, and this is the lowest that a search found in this cell."]}, "run_times": {"this_property": ["Our DFT code, r²SCAN+U single point with density of states (20 atoms, 75 k-points, 864-point k-mesh for the density of states, spin-polarised): 6.6 min on 16 vCPUs (Intel Xeon)."]}}